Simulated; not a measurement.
{"formula": "MgNb2O6", "space_group": "C2/m", "property": "orbital make-up of the electronic states", "method": {"name": "r²SCAN, with Löwdin's projections of the states", "program": "our DFT code", "known_error": "In our tests on 61 crystals, our DFT code and VASP agreed within 0.05 eV on a centre and 1 point on a share nine times in ten, but another choice of orbitals often changes a share by 10 to 60% of itself, and typically moves a centre by 0.1 eV, or by 0.3 for an early metal's d and 0.7 for a metal's p."}, "notes": ["Our DFT code projects the states on free atoms' orbitals, made orthogonal by Löwdin's method, and our own script averages over energy, so counts and shares are approximate.", "A shell's centre is the mean energy of the middle 80% of its filled states, over all its element's atoms, and its marks are the means around their 10% and 90% points. Its count includes its share of the bonds, so a formally empty shell has one too.", "What a shell has below the lowest energy that is counted, as in the 2s bands of N, O and F, is left out, so its count can be short.", "Energies are from the valence-band top, and states are counted down to −12 eV. A shell may have gaps between its marks, so its centre is a mean and needn't be a level. Weight in a distant band can pull a mark far out, and the centre too.", "The shares of the highest filled and the lowest empty state are means over any states that are degenerate with them. Those within 0.3 eV can differ, since a flatter band nearby can outweigh that state.", "The rest of the states lies in shells that aren't named, such as most elements' outer s, or in no orbital, as between the atoms. Most metals' empty p shells aren't projected on, so their neighbours' counts and shares take in part of that weight.", "The remaining notes are on the crystal's structure and ground state.", "In a wide-gap oxide of Ti, V, Nb, Ta, Mo or W, the gap in r²SCAN is typically 0 to 15% below the measured edge of absorption, by our tests."], "values": {"filled_shells": {"Nb 4d": {"electrons_per_atom": 2.5, "centre_eV": -3.16, "lower_mark_eV": -4.7, "upper_mark_eV": -1.2}, "O 2p": {"electrons_per_atom": 4.9, "centre_eV": -1.85, "lower_mark_eV": -4.2, "upper_mark_eV": -0.3}}, "shares_within_0.3_eV_of_the_valence_band_top_percent": {"O 2p": 96, "Nb 4d": 2, "the rest": 2}, "shares_within_0.3_eV_of_the_conduction_band_bottom_percent": {"Nb 4d": 77, "O 2p": 16, "the rest": 6}, "shares_of_the_highest_filled_state_percent": {"O 2p": 98, "Nb 4d": 1, "the rest": 2}, "shares_of_the_lowest_empty_state_percent": {"Nb 4d": 80, "O 2p": 12, "the rest": 8}}, "structure": {"cell": {"a": 9.84, "b": 3.745, "c": 6.686, "beta": 115.1}, "sites": [["Mg", "2a", 0, 0, 0], ["Nb", "4i", 0.1821, 0, 0.6464], ["O", "4i", 0.0164, 0, 0.7088], ["O", "4i", 0.3037, 0, 0.4318], ["O", "4i", 0.348, 0, 0.9039]], "relaxed_in": "r²SCAN", "starting_structure": "a calculated one from the Alexandria database"}, "ground_state": {"method": "r²SCAN", "program": "our DFT code", "energy_above_hull_meV_per_atom": 73, "magnetic_order": "none"}, "notes_on_the_results": {"notes": ["The remaining notes are on the crystal's structure and ground state.", "The crystal lies 73 meV per atom above another structure of this formula, a measured one (COD 9012222) in space group Pbcn."]}, "run_times": {"this_property": ["Our DFT code, r²SCAN single point with density of states (9 atoms, 8×8×8 k-mesh, 17×17×17 k-mesh for the density of states): 35 s on 16 vCPUs (AMD EPYC)."]}}